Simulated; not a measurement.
{"formula": "Mn2VF8", "space_group": "I-42m", "property": "a calculation that gave no result", "of": {"calculation": "a fit to the energies of spin orders", "settings": {"transition": "Curie"}}, "method": {"name": "a fit to the energies of spin orders, for the crystal as relaxed in r²SCAN+U (U = 1.7 eV on Mn and 1 eV on V)", "program": "The DFT code for the ground state"}, "notes": ["The remaining notes are on the crystal's structure and ground state.", "In our tests on five chlorides and bromides, the gap in r²SCAN with a U was up to 1.5 eV too narrow. We have tested no fluoride, whose gap may be several eV too narrow.", "r²SCAN+U can choose the wrong magnetic order, or give one to a crystal that really has none."], "structure": {"cell": {"a": 4.825, "c": 10.587}, "sites": [["Mn", "4e", 0, 0, 0.3263], ["V", "2a", 0, 0, 0], ["F", "8i", 0.1846, 0.1846, 0.1675], ["F", "8i", 0.2412, 0.2412, 0.4421]], "relaxed_in": "r²SCAN+U (U = 1.7 eV on Mn and 1 eV on V)", "starting_structure": "a calculated one from the Open Quantum Materials Database"}, "ground_state": {"method": "r²SCAN+U", "program": "dft", "energy_above_hull_meV_per_atom": 86, "magnetic_order": "ferromagnetic"}, "notes_on_the_results": {"notes": ["The calculation in r²SCAN+U (U = 1.7 eV on Mn and 1 eV on V) gave no ordering temperature. The couplings were to be fitted to the energies of collinear orders. 13 runs were made, in cells of up to 22 atoms, of which 4 are left out, for moments that changed their sizes or directions. The k-meshes have 72 to 144 points. That leaves too few to fix the couplings, so there are no values. Spins that turn over or change size with their order don't follow a Heisenberg model.", "The remaining notes are on the crystal's structure and ground state.", "The crystal's relaxation began in space group I-4 with 11 atoms in the primitive cell, and ended within 0.03 Å of the higher symmetry of space group I-42m."]}, "run_times": {"this_calculation": ["r²SCAN+U single point, 6 runs (spin-polarised): from 18 s (11 atoms, 144 k-points) to 34 s (22 atoms, 72 k-points) on 4 vCPUs (Intel Xeon), summing to 2.8 min.", "r²SCAN+U single point, 7 runs (22 atoms, 72 k-points, spin-polarised): 10 to 17 s each on 16 vCPUs (AMD EPYC), summing to 97 s.", "Together these used 37 vCPU-minutes."]}}